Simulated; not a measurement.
{"subject": "GaAlAs₂ with Cd on 3.12% of the Ga sites (3.4×10²⁰ cm⁻³)", "series": ["Dopants on 3.12% of the Ga sites of GaAlAs₂ (3.4×10²⁰ cm⁻³)", "Cd on Ga in GaAlAs₂"], "host": {"name": "GaAlAs₂", "space_group": "P-4m2", "conventional_vectors_ang": {"a": [0.0, -4.014, 0.0], "b": [4.014, 0.0, 0.0], "c": [0.0, 0.0, 5.669]}, "about": "Its lattice was relaxed beforehand in our DFT code, with r²SCAN. It's an ordered model of an alloy whose real crystals are usually disordered.", "conduction_edge_at": "R", "valence_edge_at": "Γ"}, "cell": {"about": "One neutral dopant in a periodic cell with the undoped lattice, so the dopants form an ordered array, all of them substitutional, with no pairs, clusters or compensating defects. It doesn't show whether so much can be dissolved, or how much of it would be active in a real sample. In particular, one neutral dopant can't form a negative DX centre by taking another's electron.", "formula": "Ga31Al32As64Cd", "nearest_dopants_apart_ang": 16.0, "vectors_ang": [[8.028, 8.028, 11.338], [8.028, -8.028, -11.338], [-8.028, 8.028, -11.338]]}, "structure": {"method": "r²SCAN in VASP 6.6.1 (our patched build), on a k-mesh of 3×3×3, through Γ, with our own optimiser. PBEsol first relaxed 6 starts with no symmetry in a cell of 64 atoms: the dopant on its site, with its neighbours moved out or in, with a bond broken in either of two ways, and shaken. r²SCAN then relaxed the lowest few there, each with the symmetry that it nearly had, and the best once more with no symmetry and a bond stretched. The lowest, and up to three others that might be lower at this concentration, were then relaxed in this cell. A form with less symmetry is taken only if it's lower by about 0.03 eV. In r²SCAN, a dopant whose valence differs from the replaced atom's began with a moment, and unless one is given lost it, or was lower without it. A hybrid's own relaxation, which wasn't run, might trap a carrier that this leaves free.", "site": "Ga site, beside 4 As", "point_group": "-42m", "keeps_the_site's_symmetry": true, "dopant's_move_ang": 0.0, "bonds_ang": ["As 2.587", "As 2.587", "As 2.587", "As 2.587"], "the_replaced_atom's_bonds_ang": ["As 2.460", "As 2.460", "As 2.460", "As 2.460"], "atoms_near_the_dopant_ang": ["Cd 0.000 0.000 0.000", "As 0.000 2.111 1.496", "As 2.111 0.000 -1.496", "As -2.111 0.000 -1.496", "As 0.000 -2.111 1.496", "Al 2.004 2.025 2.843", "Al 2.025 2.004 -2.843", "Al -2.025 -2.004 -2.843", "Al -2.004 -2.025 2.843", "Al -2.025 2.004 -2.843", "Al 2.004 -2.025 2.843", "Al 2.025 -2.004 -2.843", "Al -2.004 2.025 2.843", "Ga 0.000 4.031 0.018", "Ga 4.031 0.000 -0.018", "Ga 0.000 -4.031 0.018", "Ga -4.031 0.000 -0.018"]}, "lattice_strain": {"method": "r²SCAN in VASP 6.6.1 (our patched build): the doped cell's stress, less the undoped cell's and corrected for the plane waves' cutoff and the forces left on its atoms, over the host's stiffness. This is the strain that would free the cell, to first order, averaged over the dopant's orientations. It includes the free carriers' own effect. The bands below are at the undoped lattice, and the gap's further change is the undoped host's under this strain, in r²SCAN.", "known_error": "Against measured lattices, for 17 dopants in Si, Ge, diamond, GaAs, GaSb and two oxides, the median error in the strain over the dopants' density was 0.25 Å³, or 9%, with every sign right, which passed our check. In those oxides, Nb's in SrTiO₃ was 1% too large, and Sn's in In₂O₃ 37% too small. It has no layered host.", "mean_linear_strain_percent": 0.106, "by_axis_percent": {"across c": 0.099, "along c": 0.119}, "linear_strain_over_the_dopants'_density_ang3": 3.1, "gap's_further_change_eV": -0.011}, "bands": {"method": "Each method is a self-consistent run in VASP 6.6.1 (our patched build) on the structure above, with a Gaussian smearing of 0.08 eV and no spin–orbit coupling. Our own script unfolds its orbitals by projecting them on the host's Bloch states. A doped cell's band edge is where most of the weight of the host's edge state has gone, so the dopant's own states may lie in the gap beyond it. Where the dopant splits degenerate states, an edge or valley is the mean of those that fold onto one k-point of the cell. Changes are from the same cell with no dopant, and an edge's own shift is against the mean potential at the cores of the host's atoms beyond the dopant's neighbours. A share on an atom is that of the weight within all the atoms' spheres. Carriers count as free where over half of their orbital (or 35%, if that gives a whole number of them) lies on the host's few states nearest the edge, or nearly all on its nearest dozen, and the edge itself holds some. Two filled orbitals that share one such state evenly count as one. The plane waves reach 430 eV, with the PAW files Al_GW, As_GW, Cd_GW and Ga_d_GW. The undoped host's Fermi surface for that many carriers comes from fine k-meshes of its primitive cell, in the same method, at 0 K, and gives the rigid bands' values. The unfolded band's shift and slope at 4 pairs of k-points then give the values with the dopant, and those with the same carriers in a uniform background in its place. Those points lie away from the array's Bragg planes, on HSE06's surface for the nearest of 0.5, 1, 2 or 3 carriers in the cell. An ordered array also slows an orbital just by mixing in the host's states that it folds nearby, as a random alloy wouldn't. So the slope is divided by that which the same mixture of up to 14 of the nearest would have in the rigid bands. The Fermi level and the edges keep the array's repulsion between those states, except among nearly level ones, whose mean is taken. The optical mass is ne²/ε₀ωp², with ωp unscreened, so a measured plasma edge lies lower by about √ε∞. It has no enhancement by phonons. None of these functionals has the carriers' dynamical screening, which narrows a real doped crystal's gap, and only the hybrid has part of their exchange. The absorption edge is the lowest vertical transition that the carriers don't block, whether or not it's allowed, with no excitons or band tails. The band that holds no carriers is taken to shift as its edge does.", "known_error": "The masses missed our check against measured plasma energies: for 10 pairs of host and dopant, HSE06's median error was 32%, and the meta-GGAs' 19 to 34%. In HSE06, Mo in In₂O₃ got no mass, and counts as a miss. P in Ge was within 1%, Sn in In₂O₃ about 10% too light, C in GaAs 45% too heavy, and Nb in SrTiO₃ 65% too light. Two labs' masses for Al in ZnO themselves differ by a factor of 1.8. The rise of the absorption edge, or of the Fermi level over the valence edge, missed our check: for 10 donors in oxides and GaN, HSE06's was always above the measured one, by a median of 0.24 eV, or 82%, and the meta-GGAs' by 0.23 to 0.29 eV. It had the right order in 39 of the 41 pairs of one lab's samples that differ by over 0.05 eV. The gap's narrowing by carriers missed our check: for Si in β-Ga₂O₃ and Zn in GaAs, HSE06 gave only about 12% of that inferred from measurements, and the meta-GGAs about 5%. In our tests on F in ZnO and Al in Si, a cutoff of 620 eV with finer grids moved the meta-GGAs' change of gap, Fermi level and mass by at most 1%. For Al in 54 atoms of Si, a finer k-mesh moved HSE06's by 3%, 1% and under 1%. The array's shape matters. For 147 dopants in two shapes of cell, scaled to one concentration, r²SCAN's change of gap differed by a median of 0.012 eV (28% of it), and for one in ten by over 0.04 eV, or more than its own size. Between two shapes of cell, for 120 donors and acceptors in r²SCAN, the dopant's effect on the Fermi level differed by a median of 0.006 eV (2% of its depth), and for one in ten by over 0.04 eV (9%). Its effect on the mass differed by under 4% of the mass for nine in ten.", "r²SCAN, a meta-GGA": {"k_mesh": "3×3×3, through Γ", "spin": "It was started with a moment, and lost it.", "outcome": "Each dopant gives 1 free hole to the host's valence band, or 3.4×10²⁰ cm⁻³.", "undoped_gap_eV": 1.448, "gap_change_eV": -0.039, "conduction_edge": {"shift_eV": 0.042, "weight_kept_percent": 96, "on_the_dopant_percent": 0.2, "split_between": [{"shift_eV": 0.027, "weight_percent": 84}, {"shift_eV": 0.145, "weight_percent": 12}]}, "valence_edge": {"shift_eV": 0.082, "weight_kept_percent": 86, "on_the_dopant_percent": 3.3, "split_between": [{"shift_eV": -0.3, "weight_percent": 13}, {"shift_eV": 0.082, "weight_percent": 86}]}, "next_valleys": [{"band": "conduction", "at": "Γ", "from_the_edge_when_undoped_eV": 0.074, "change_eV": -0.002}, {"band": "conduction", "at": "0.94 of the way from Γ to M", "from_the_edge_when_undoped_eV": 0.304, "change_eV": -0.013}], "free_holes": {"with_the_dopant": {"fermi_level_below_the_valence_edge_eV": 0.114, "fermi_level_below_the_conduction_edge_eV": 1.522, "optical_mass_in_electron_masses": 0.505, "unscreened_plasma_energy_eV": 0.966}, "undoped_in_a_uniform_background": {"gap_change_eV": 0.007, "fermi_level_below_the_valence_edge_eV": 0.121, "absorption_edge's_rise_eV": 0.165, "optical_mass_in_electron_masses": 0.461, "unscreened_plasma_energy_eV": 1.01}, "undoped_with_rigid_bands": {"fermi_level_below_the_valence_edge_eV": 0.122, "absorption_edge's_rise_eV": 0.161, "optical_mass_in_electron_masses": 0.46, "optical_mass_by_axis": {"across c": 0.461, "along c": 0.458}, "unscreened_plasma_energy_eV": 1.01, "states_at_the_fermi_level_per_eV_cm3": 4.7e+21}, "rigid_bands'_change_with_spin_orbit_coupling": {"fermi_level's_depth_eV": 0.074, "optical_mass_percent": 24}}, "band_at_the_fermi_surface": {"slope_over_the_undoped_band's": 0.91, "at_each_pair_of_k_points": [0.92, 0.91, 0.91, 0.91], "with_only_the_seven_nearest_put_down_to_the_array": 0.9, "with_the_array's_own_slowing": 0.83, "weight_kept_percent": 80, "on_the_dopant_percent": 3.9, "mostly_in_its_shell": "p", "on_the_replaced_atom_when_undoped_percent": 0.4}, "notes": ["It's given no absorption edge with the dopant, since the conduction band wasn't followed at that transition's k-point."]}, "TASK, a meta-GGA made for band gaps": {"k_mesh": "3×3×3, through Γ", "spin": "It was started with a moment, and lost it.", "outcome": "Each dopant gives 1 free hole to the host's valence band, or 3.4×10²⁰ cm⁻³.", "undoped_gap_eV": 1.992, "gap_change_eV": -0.046, "conduction_edge": {"shift_eV": 0.047, "weight_kept_percent": 96, "on_the_dopant_percent": 0.3}, "valence_edge": {"shift_eV": 0.093, "weight_kept_percent": 86, "on_the_dopant_percent": 3.5, "split_between": [{"shift_eV": -0.304, "weight_percent": 13}, {"shift_eV": 0.093, "weight_percent": 86}]}, "next_valleys": [{"band": "conduction", "at": "Γ", "from_the_edge_when_undoped_eV": 0.161, "change_eV": -0.001}, {"band": "conduction", "at": "0.94 of the way from Γ to M", "from_the_edge_when_undoped_eV": 0.354, "change_eV": -0.013}], "free_holes": {"with_the_dopant": {"fermi_level_below_the_valence_edge_eV": 0.115, "fermi_level_below_the_conduction_edge_eV": 2.061, "optical_mass_in_electron_masses": 0.51, "unscreened_plasma_energy_eV": 0.961}, "undoped_in_a_uniform_background": {"gap_change_eV": 0.007, "fermi_level_below_the_valence_edge_eV": 0.126, "optical_mass_in_electron_masses": 0.458, "unscreened_plasma_energy_eV": 1.02}, "undoped_with_rigid_bands": {"fermi_level_below_the_valence_edge_eV": 0.126, "optical_mass_in_electron_masses": 0.457, "optical_mass_by_axis": {"across c": 0.459, "along c": 0.453}, "unscreened_plasma_energy_eV": 1.02, "states_at_the_fermi_level_per_eV_cm3": 4.5e+21}}, "band_at_the_fermi_surface": {"slope_over_the_undoped_band's": 0.9, "at_each_pair_of_k_points": [0.9, 0.89, 0.9, 0.89], "with_only_the_seven_nearest_put_down_to_the_array": 0.88, "with_the_array's_own_slowing": 0.81, "weight_kept_percent": 78, "on_the_dopant_percent": 4.2, "mostly_in_its_shell": "p", "on_the_replaced_atom_when_undoped_percent": 0.4}}, "LAK, a meta-GGA made for gaps and bonding": {"k_mesh": "3×3×3, through Γ", "spin": "It was started with a moment, and lost it.", "outcome": "Each dopant gives 1 free hole to the host's valence band, or 3.4×10²⁰ cm⁻³.", "undoped_gap_eV": 1.812, "gap_change_eV": -0.054, "conduction_edge": {"shift_eV": 0.039, "weight_kept_percent": 95, "on_the_dopant_percent": 0.2}, "valence_edge": {"shift_eV": 0.094, "weight_kept_percent": 84, "on_the_dopant_percent": 4.0, "split_between": [{"shift_eV": -0.278, "weight_percent": 15}, {"shift_eV": 0.094, "weight_percent": 84}]}, "next_valleys": [{"band": "conduction", "at": "Γ", "from_the_edge_when_undoped_eV": 0.144, "change_eV": 0.0}, {"band": "conduction", "at": "0.94 of the way from Γ to M", "from_the_edge_when_undoped_eV": 0.248, "change_eV": -0.01}], "free_holes": {"with_the_dopant": {"fermi_level_below_the_valence_edge_eV": 0.109, "fermi_level_below_the_conduction_edge_eV": 1.867, "optical_mass_in_electron_masses": 0.538, "unscreened_plasma_energy_eV": 0.936}, "undoped_in_a_uniform_background": {"gap_change_eV": 0.004, "fermi_level_below_the_valence_edge_eV": 0.12, "absorption_edge's_rise_eV": 0.139, "optical_mass_in_electron_masses": 0.477, "unscreened_plasma_energy_eV": 0.995}, "undoped_with_rigid_bands": {"fermi_level_below_the_valence_edge_eV": 0.12, "absorption_edge's_rise_eV": 0.136, "optical_mass_in_electron_masses": 0.476, "optical_mass_by_axis": {"across c": 0.476, "along c": 0.475}, "unscreened_plasma_energy_eV": 0.996, "states_at_the_fermi_level_per_eV_cm3": 4.6e+21}}, "band_at_the_fermi_surface": {"slope_over_the_undoped_band's": 0.88, "at_each_pair_of_k_points": [0.9, 0.88, 0.88, 0.88], "with_only_the_seven_nearest_put_down_to_the_array": 0.87, "with_the_array's_own_slowing": 0.78, "weight_kept_percent": 75, "on_the_dopant_percent": 4.7, "mostly_in_its_shell": "p", "on_the_replaced_atom_when_undoped_percent": 0.5}, "notes": ["It's given no absorption edge with the dopant, since the conduction band wasn't followed at that transition's k-point."]}, "no_result": {"HSE06": "It wasn't run in this cell."}, "agreement": "The methods agree on the number of free carriers. At the undoped lattice the gap narrows in r²SCAN, TASK and LAK. Against the rigid bands', the optical mass rises in r²SCAN, TASK and LAK."}, "run_times": ["PBEsol relaxation of a doped cell in VASP, 6 runs (64 atoms): 150 to 264 s each on 8 vCPUs (AMD EPYC).", "r²SCAN relaxation of a doped cell in VASP, 4 runs (64 to 128 atoms): 1,375 to 5,664 s each on 32 vCPUs (AMD EPYC, Intel Xeon).", "r²SCAN bands of the doped cell in VASP, 2 runs (128 atoms): 5,399 to 6,075 s each on 32 vCPUs (AMD EPYC, Intel Xeon).", "r²SCAN bands of the undoped cell in VASP (128 atoms): 3,689 s on 32 vCPUs (AMD EPYC).", "r²SCAN bands of the undoped cell with carriers in a uniform background in VASP (128 atoms): 3,928 s on 32 vCPUs (AMD EPYC).", "TASK bands of the doped cell in VASP (128 atoms): 6,208 s on 32 vCPUs (AMD EPYC).", "TASK bands of the undoped cell in VASP (128 atoms): 3,321 s on 32 vCPUs (AMD EPYC).", "TASK bands of the undoped cell with carriers in a uniform background in VASP (128 atoms): 4,847 s on 32 vCPUs (AMD EPYC).", "LAK bands of the doped cell in VASP (128 atoms): 5,883 s on 32 vCPUs (AMD EPYC).", "LAK bands of the undoped cell in VASP (128 atoms): 3,050 s on 32 vCPUs (Intel Xeon).", "LAK bands of the undoped cell with carriers in a uniform background in VASP (128 atoms): 3,366 s on 32 vCPUs (AMD EPYC).", "r²SCAN stress of the doped cell in VASP (128 atoms): 9,516 s on 32 vCPUs (Intel Xeon).", "r²SCAN stress of the undoped cell in VASP (128 atoms): 5,130 s on 32 vCPUs (AMD EPYC)."]}